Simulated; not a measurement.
{"material": "ScSb on ZnTe(110)", "family": "metallic compounds on III–V and II–VI semiconductors", "design": {"semiconductor": "ZnTe", "face": "(110)", "contact": "ScSb"}, "name": "ScSb on ZnTe(110)", "semiconductor": "ZnTe", "semiconductor_face": "(110)", "contact": "ScSb", "contact_structure": "relaxed from COD 1527139", "contact_space_group": "Fm-3m", "spin": "none, so any magnetic order is left out", "terminating_element": null, "segregated_element": null, "method": "Periodic cells of alternating semiconductor and contact, each with two interfaces and its own orientation of the contact, which takes the strain. The learned potential PET-MAD chose each cell's endings and arrangement. Our DFT code then relaxed all but the semiconductor's middle in r²SCAN (PAW, 480 eV). A barrier joins r²SCAN's Fermi level to the bulk's HSE06 band edges through the electrostatic potential in that middle, with spin–orbit coupling in the valence edge. It and the interface energy are means of the cell's two interfaces. The interface energy is against the bulk semiconductor and the strained contact, whose strain energy is the learned potential's, at the chemical potentials given, which are in the middle of any range that is left free, and against the pure element for any added atoms. That with no reservoir has each cell at the potentials that favour it least, of those that the two crystals allow. A relaxation has settled once its forces are under 0.12 eV/Å and the next step promises under 0.03 eV, or once they are under 0.35 eV/Å and two steps have gained under 0.03 eV.", "check_against_measurements": {"summary": "This method failed its comparison with measurements on such contacts. Against 47 published barriers of cleanly laid contacts on III–V crystals, nearly all pure metals and two on an antimony-covered face, it was 0.30 eV off (root mean square), and 0.19 eV too low on average. The difference between two contacts on one crystal was 0.22 eV off, which is worse than the 0.17 eV of predicting none, though the difference between two semiconductors under one metal did beat that. These compounds, the ordered alloys and interface energies are unchecked. So these values are this method's, and aren't known to be a real contact's.", "properties": {}}, "notes": ["every interface is clean and at 0 K; the search lets the outer 3 to 4 Å of each crystal mix, which for a reactive metal can take up most or all of the contact, as that may be only 11 Å thick", "the search is short and can miss the lowest arrangement, and the barriers have no image lowering or band bending", "the k-mesh is shifted to leave out the zone's centre, so states at a band's very edge aren't sampled; a negative barrier means that the Fermi level lies in the band, and its size is rough", "VASP supplied the band edges' small steps from the k-mesh to the true extrema, and the spin–orbit shift", "the comparison with measurements above has no II–VI crystal; in a separate one, electron barriers on ZnS, ZnTe and CdTe were nearly 0.4 eV too low"], "caution": "Some of these results are doubtful; see the notes after them.", "electron_barrier_eV": 0.34, "hole_barrier_eV": 1.62, "hse06_band_gap_eV": 1.96, "interface_energy_J_per_m2": -0.25, "interface_energy_with_no_reservoir_J_per_m2": 0.52, "values_are": "means over the cells", "cells_without_a_result": 0, "barrier_standard_error_eV": 0.17, "barrier_standard_error_is": "from the difference between a cell's two interfaces", "chemical_potentials_against_the_elements_eV": {"Zn": -0.57, "Te": -0.57, "Sc": -1.14, "Sb": -1.14}, "cells": [{"contact_face": "(110)", "contact_strains_percent": [4.0, 4.0], "area_angstrom2": 52.9, "formula": "Sb11Sc14Te23Zn20", "electron_barrier_eV": 0.34, "hole_barrier_eV": 1.62, "interface_energy_J_per_m2": -0.25, "rough_electron_barriers_at_the_semiconductors_upper_and_lower_faces_from_the_field_in_its_middle_eV": [0.17, 0.51], "k_mesh": [4, 4, 1], "largest_force_eV_per_angstrom": 0.039, "relaxation_settled": true, "thickest_mixed_layer_angstrom": 0.0, "contact_atoms": 25, "contact_atoms_over_3.6_angstrom_from_the_semiconductors": 16, "structure_from_the_learned_potential": {"lattice_angstrom": [[4.324, 6.115, 0.0], [-4.324, 6.115, 0.0], [-2.165, 3.0, 36.111]], "species": ["Sb", "Sb", "Sc", "Sc", "Sc", "Sc", "Sb", "Te", "Te", "Te", "Zn", "Zn", "Zn", "Zn", "Te", "Te", "Te", "Te", "Zn", "Zn", "Te", "Te", "Zn", "Zn", "Te", "Te", "Zn", "Zn", "Te", "Te", "Zn", "Zn", "Te", "Te", "Zn", "Zn", "Te", "Te", "Zn", "Zn", "Te", "Te", "Zn", "Zn", "Zn", "Zn", "Te", "Te", "Te", "Te", "Sc", "Sc", "Sb", "Sb", "Sc", "Sc", "Sc", "Sc", "Sb", "Sb", "Sc", "Sc", "Sb", "Sb", "Sc", "Sc", "Sb", "Sb"], "cartesian_positions_angstrom": [[-0.006, 4.853, -13.998], [0.002, 10.968, -13.998], [-0.002, 7.935, -14.018], [0.009, 1.821, -14.017], [2.162, 4.634, -12.057], [-2.163, 4.908, -12.039], [-2.161, 7.816, -12.021], [2.163, 7.794, -11.976], [0.007, 10.764, -9.82], [-0.008, 4.65, -9.82], [-2.157, 8.998, -9.706], [2.166, 9.083, -9.663], [-0.004, 6.08, -7.576], [0.006, 12.195, -7.575], [2.162, 7.6, -7.545], [-2.162, 7.609, -7.532], [0.0, 10.701, -5.405], [0.0, 4.586, -5.405], [2.162, 3.057, -5.405], [-2.162, 3.057, -5.405], [-2.162, 7.643, -3.243], [2.162, 7.643, -3.243], [-4.324, 6.115, -3.243], [0.0, 6.115, -3.243], [0.0, 10.701, -1.081], [0.0, 4.586, -1.081], [-2.162, 9.172, -1.081], [-2.162, 3.057, -1.081], [-2.162, 7.643, 1.081], [2.162, 7.643, 1.081], [-4.324, 6.115, 1.081], [0.0, 6.115, 1.081], [0.0, 10.701, 3.243], [0.0, 4.586, 3.243], [-2.162, 9.172, 3.243], [-2.162, 3.057, 3.243], [-2.162, 7.643, 5.405], [2.162, 7.643, 5.405], [-4.324, 6.115, 5.405], [0.0, 6.115, 5.405], [0.002, 10.657, 7.546], [0.001, 4.542, 7.546], [2.166, 9.136, 7.559], [-2.158, 9.137, 7.559], [0.014, 12.145, 9.643], [0.013, 6.031, 9.642], [2.165, 7.709, 9.823], [-2.159, 7.709, 9.823], [0.002, 10.83, 11.956], [0.002, 4.715, 11.954], [-0.001, 1.693, 12.058], [-0.001, 7.808, 12.058], [-2.164, 7.864, 13.971], [2.16, 7.864, 13.971], [-2.157, 4.831, 14.043], [2.164, 4.83, 14.043], [0.003, 7.835, 16.054], [0.003, 1.721, 16.054], [0.0, 10.897, 16.011], [0.0, 4.782, 16.011], [-2.161, 4.789, 18.061], [2.167, 4.789, 18.061], [-2.163, 7.849, 18.045], [2.161, 7.849, 18.045], [0.001, 7.835, 20.058], [0.001, 1.716, 20.057], [-0.001, 10.89, 20.081], [-0.002, 4.779, 20.06]]}, "structure_relaxed_in_r2scan": {"lattice_angstrom": [[4.324, 6.115, 0.0], [-4.324, 6.115, 0.0], [-2.159, 3.006, 36.038]], "species": ["Sb", "Sb", "Sc", "Sc", "Sc", "Sc", "Sb", "Te", "Te", "Te", "Zn", "Zn", "Zn", "Zn", "Te", "Te", "Te", "Te", "Zn", "Zn", "Te", "Te", "Zn", "Zn", "Te", "Te", "Zn", "Zn", "Te", "Te", "Zn", "Zn", "Te", "Te", "Zn", "Zn", "Te", "Te", "Zn", "Zn", "Te", "Te", "Zn", "Zn", "Zn", "Zn", "Te", "Te", "Te", "Te", "Sc", "Sc", "Sb", "Sb", "Sc", "Sc", "Sc", "Sc", "Sb", "Sb", "Sc", "Sc", "Sb", "Sb", "Sc", "Sc", "Sb", "Sb"], "cartesian_positions_angstrom": [[-0.001, 4.845, -13.984], [0.003, 10.96, -13.984], [-0.001, 7.916, -14.006], [0.002, 1.801, -14.006], [2.162, 4.662, -12.1], [-2.161, 4.901, -12.087], [-2.161, 7.813, -11.999], [2.162, 7.788, -11.952], [0.011, 10.747, -9.81], [-0.01, 4.633, -9.81], [-2.161, 9.007, -9.703], [2.163, 9.085, -9.658], [-0.009, 6.082, -7.606], [0.009, 12.197, -7.606], [2.162, 7.605, -7.527], [-2.162, 7.618, -7.515], [0.0, 10.701, -5.405], [0.0, 4.586, -5.405], [2.162, 3.057, -5.405], [-2.162, 3.057, -5.405], [-2.162, 7.643, -3.243], [2.162, 7.643, -3.243], [-4.324, 6.115, -3.243], [0.0, 6.115, -3.243], [0.0, 10.701, -1.081], [0.0, 4.586, -1.081], [-2.162, 9.172, -1.081], [-2.162, 3.057, -1.081], [-2.162, 7.643, 1.081], [2.162, 7.643, 1.081], [-4.324, 6.115, 1.081], [0.0, 6.115, 1.081], [0.0, 10.701, 3.243], [0.0, 4.586, 3.243], [-2.162, 9.172, 3.243], [-2.162, 3.057, 3.243], [-2.162, 7.643, 5.405], [2.162, 7.643, 5.405], [-4.324, 6.115, 5.405], [0.0, 6.115, 5.405], [0.003, 10.671, 7.536], [0.003, 4.556, 7.536], [2.164, 9.136, 7.598], [-2.159, 9.136, 7.598], [0.006, 12.154, 9.66], [0.006, 6.039, 9.659], [2.166, 7.694, 9.821], [-2.157, 7.694, 9.821], [0.002, 10.83, 11.957], [0.002, 4.716, 11.956], [0.004, 1.703, 12.112], [0.004, 7.818, 12.112], [-2.159, 7.858, 13.995], [2.165, 7.858, 13.995], [-2.16, 4.814, 14.035], [2.165, 4.814, 14.035], [0.003, 7.848, 16.029], [0.003, 1.73, 16.029], [0.003, 10.905, 15.997], [0.003, 4.79, 15.994], [-2.156, 4.787, 18.025], [2.162, 4.786, 18.025], [-2.159, 7.841, 18.024], [2.165, 7.841, 18.024], [0.003, 7.841, 20.004], [0.003, 1.728, 20.004], [0.003, 10.901, 20.046], [0.003, 4.785, 20.037]]}}], "notes_on_the_results": {"notes": ["in cell 1 the two interfaces together are rich in the semiconductor's anions, as the search could choose among a face's endings and add atoms; a real contact with fewer to draw on could have another barrier", "at electron barriers under 0.19 eV the Fermi level is inside r²SCAN's own conduction band, whose electrons may hold the barrier up", "a negative interface energy may mean that the two crystals gain by reacting, or may come from where a free chemical potential was put in its range. The barrier is that of the arrangements found, and another search could give a different one", "the search could add or remove atoms at the chemical potentials given, as if from a reservoir, and the interface energy includes what that gained; had the two crystals been their only source, with pure elements left over, the same cells would give 0.52 J/m², or less if those elements reacted in turn", "the calculated gap is 0.2 to 0.4 eV narrower than the measured one"]}, "run_times": ["structure search with the learned potential PET-MAD, 4 runs (68 to 162 atoms): 275 to 883 s each on 16 vCPUs (AMD EPYC, Intel Xeon).", "r²SCAN relaxation in our DFT code (68 atoms): 46 s on 16 vCPUs (AMD EPYC).", "r²SCAN single point in our DFT code (68 atoms): 310 s on 16 vCPUs (Intel Xeon)."]}